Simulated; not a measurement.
{"material": "amorphous SiO₂/largely crystalline HfO₂ with an oxide layer of 50% Cs and 50% Hg", "family": "dipole layers between amorphous silica and largely crystalline hafnia", "design": {"dopant": "Hg", "codopant": "Cs", "share": 50}, "added_cations_1e14_per_cm2": {"Cs": 3.63, "Hg": 3.63}, "method": "Learned potentials made this structure. NEP89 quenched the two films, and PET-MAD relaxed them, and then, with every mass set to 25 u, melted the middle of the stack at 5000 K, held it at 3200 K for 4.5 ps, cooled it to 1400 K in 9 ps and then to 100 K, and relaxed it. r²SCAN at 500 eV (PAW, Γ point, dipole correction) then relaxed it for up to 12 steps, towards 0.12 eV/Å. Atoms tagged 0 stayed where the potentials put them, and those tagged 2 moved as one body. The undoped stacks' and crystalline oxides' values were calculated beforehand in the DFT code, with the same PAW files. A threshold shift is the vacuum step of a blank, which is the same stack with a layer of HfO₂, less this stack's.", "check_against_measurements": "This method missed its check: for six elements, differences between mean shifts were 0.32 V off, where 0.25 was allowed and predicting no change gives 0.44. That supports a large change's direction, and not its size. The other quantities are unchecked. No measured shift was compared for Cs. No measured shift was compared for Hg.", "limits": "There is no silicon channel, gate metal or fixed charge, and the layer was put at the interface by hand. The potentials have no explicit long-range electrostatics. PET-MAD's energies favour large dipoles more than r²SCAN's do, so it probably exaggerates differences between layers. The slab's free faces can set its gap. The melt's height is fixed by an assumed volume for each oxide, which the added thickness mostly repeats.", "note": "This is one small glass. Its step scatters from glass to glass by 0.6 to 1.2 V, depending on the layer, so only the mean of many is a prediction. A state's shares are as the DFT code divides it among the atoms, and another division would give other shares.", "zero_of_the_shifts": "The blank only adds HfO₂ to HfO₂, which should shift nothing, yet its vacuum step lies 0.26 ± 0.05 V from that of the stack with no layer, for an unknown cause. So the zero of these shifts is unsure by about that much, and those from the blank were mostly more negative than the measured ones.", "threshold_shift_of_all_cells_V": {"mean": -1.656, "standard_error": 0.107, "cells": 99, "mean_from_the_stack_with_no_layer": -1.392}, "r2SCAN": {"vacuum_step_hafnia_less_silica_eV": 0.405, "slab_gap_eV": 2.055, "highest_filled_state_shares": {"Si": 0.0, "O": 0.92, "Hf": 0.04, "Cs": 0.0, "Hg": 0.04}, "lowest_empty_state_shares": {"Si": 0.06, "O": 0.51, "Hf": 0.01, "Cs": 0.04, "Hg": 0.38}, "threshold_shift_V": -2.487, "largest_force_left_eV_per_angstrom": 0.246, "dopants": {"Cs": {"effective_coordination_number": 6.32, "oxygen_bond_angstrom": 3.127, "share_of_its_oxygens_on_Si": 0.6, "share_of_its_oxygens_on_Hf": 0.48}, "Hg": {"effective_coordination_number": 2.02, "oxygen_bond_angstrom": 1.997, "share_of_its_oxygens_on_Si": 0.38, "share_of_its_oxygens_on_Hf": 0.62}}, "Si_O_Si_bridges": 46, "oxygens_on_one_Si": 5, "O_O_bonds": 0}, "structure_from_the_learned_potentials": {"cell_angstrom": [10.5, 10.5, 30.0], "elements": "Si Si Si O O Si O Si O O O O O Si O Si O Si O O O Si O O Si O O O O O Si Si Si O Si Si O Si O O O O Si O Si O O O O O Si Si O O O Si Si O O O Si O O Si O O O O O O O O Hf O O O Hf O O O O O O O O O O O Hf Hf O O O O Hf O Hf Hf Hf Hf Hf O O O O Hf O Hf O Hf Hf O O O O Hf O O Hf O Hf Hf Hf O O Hf Hf O Hf Hf O O O O Hf O O O O O O O O O O Cs Hg O O Hg O O Cs Cs O Hg Cs Hg", "tags": "10000010011110101010001000001111110011000001101000111111111011110110100012221221221222211111122111212121121212221121112221122111221221211122122111111111111111", "positions_angstrom": [[4.718, 5.962, 11.874], [4.351, 6.326, 8.91], [2.448, 8.462, 8.061], [2.838, 4.144, 6.221], [7.627, 9.33, 5.363], [5.653, 1.527, 7.811], [5.169, 0.765, 9.139], [7.677, 0.293, 6.058], [6.146, 0.677, 6.491], [0.907, 4.588, 13.127], [9.3, 4.782, 14.754], [4.012, 6.261, 10.457], [6.149, 9.989, 15.76], [7.079, 5.138, 6.164], [7.204, 9.362, 11.073], [1.261, 4.443, 6.471], [1.15, 2.479, 9.964], [0.442, 7.311, 6.412], [4.591, 9.228, 10.744], [1.574, 8.473, 6.678], [0.241, 3.421, 5.67], [9.214, 2.897, 5.986], [5.678, 4.694, 12.06], [8.537, 1.519, 5.327], [8.112, 7.9, 5.994], [5.745, 7.101, 8.752], [7.882, 7.853, 7.614], [10.353, 6.924, 7.863], [9.685, 4.306, 9.931], [9.413, 10.441, 12.024], [10.428, 7.786, 9.303], [8.642, 10.071, 10.651], [9.172, 5.62, 10.727], [1.675, 4.913, 10.617], [7.291, 6.694, 8.604], [4.309, 4.074, 6.9], [7.57, 0.794, 13.908], [5.801, 8.915, 11.803], [3.362, 9.729, 8.409], [4.557, 2.524, 7.212], [8.149, 4.062, 5.602], [8.451, 0.153, 7.476], [8.473, 1.536, 8.344], [9.414, 8.986, 9.704], [4.016, 10.36, 9.747], [7.405, 5.312, 7.755], [1.423, 8.414, 9.335], [3.285, 7.091, 7.976], [7.002, 2.208, 8.414], [9.685, 7.836, 5.559], [6.141, 0.263, 14.304], [9.796, 4.269, 13.339], [7.888, 6.36, 10.061], [3.304, 5.624, 12.724], [9.588, 2.664, 13.043], [10.093, 1.101, 13.009], [2.006, 1.865, 11.203], [8.722, 0.992, 9.855], [1.091, 1.171, 12.305], [4.376, 4.826, 8.334], [2.167, 4.587, 12.131], [5.537, 7.333, 12.233], [2.82, 3.08, 11.975], [0.748, 4.014, 9.607], [0.984, 4.418, 8.091], [3.008, 0.747, 10.636], [5.029, 1.504, 14.377], [9.368, 2.627, 7.584], [5.53, 9.697, 13.178], [7.318, 6.586, 5.429], [1.026, 5.926, 5.833], [5.529, 4.662, 5.974], [1.397, 10.155, 20.563], [3.817, 6.416, 22.85], [6.304, 1.169, 24.61], [3.817, 9.915, 22.852], [6.44, 6.206, 20.434], [6.346, 6.416, 22.653], [1.099, 6.412, 22.674], [0.416, 7.193, 15.411], [6.303, 4.667, 24.607], [3.504, 1.162, 24.67], [2.381, 4.435, 21.146], [8.744, 8.164, 24.673], [1.058, 4.662, 24.63], [6.304, 8.172, 24.603], [9.073, 2.909, 22.858], [7.946, 7.568, 14.771], [9.151, 0.988, 19.313], [4.204, 8.044, 19.037], [0.252, 8.182, 20.989], [8.561, 5.271, 17.346], [8.665, 8.123, 17.368], [6.346, 9.923, 22.649], [2.355, 6.413, 24.253], [5.162, 3.044, 18.615], [1.443, 6.042, 20.51], [9.156, 6.51, 15.932], [10.191, 1.16, 23.153], [6.022, 2.942, 20.403], [7.596, 9.914, 24.238], [0.119, 6.499, 18.864], [1.1, 9.914, 22.672], [8.334, 6.714, 20.073], [1.371, 4.318, 18.878], [2.355, 2.911, 24.253], [8.967, 5.176, 12.245], [10.188, 4.66, 23.156], [7.418, 1.409, 20.218], [7.596, 6.413, 24.24], [2.355, 9.913, 24.254], [9.073, 9.912, 22.856], [3.012, 9.28, 20.035], [3.662, 8.41, 17.128], [6.348, 2.912, 22.65], [1.085, 3.002, 20.502], [5.043, 1.158, 21.023], [7.446, 4.346, 19.929], [7.596, 2.91, 24.239], [3.504, 8.163, 24.669], [4.935, 4.665, 23.134], [9.553, 8.128, 19.326], [9.246, 4.87, 19.159], [1.101, 2.907, 22.671], [3.819, 2.914, 22.854], [7.22, 9.555, 17.437], [6.253, 10.121, 20.542], [5.175, 4.7, 21.042], [4.934, 8.167, 23.132], [4.936, 1.165, 23.133], [5.451, 8.17, 20.918], [1.06, 8.164, 24.63], [8.742, 4.66, 24.671], [10.267, 4.718, 21.014], [10.189, 8.163, 23.155], [8.3, 0.63, 17.485], [10.316, 1.159, 21.062], [9.779, 2.853, 19.055], [1.06, 1.165, 24.63], [8.746, 1.16, 24.672], [2.148, 1.428, 19.966], [9.074, 6.412, 22.861], [3.502, 4.664, 24.668], [5.593, 9.755, 18.642], [0.097, 9.964, 18.987], [3.376, 0.874, 17.199], [1.95, 7.741, 16.472], [2.982, 6.578, 19.419], [5.731, 6.727, 18.686], [5.325, 3.017, 13.112], [8.011, 9.514, 19.632], [10.345, 0.37, 14.414], [7.391, 2.93, 16.206], [5.334, 6.667, 15.492], [10.316, 6.778, 10.573], [3.403, 4.029, 18.733], [1.678, 8.556, 12.62], [8.932, 9.355, 14.583]]}, "structure_after_r2SCAN": {"cell_angstrom": [10.5, 10.5, 30.0], "elements": "Si Si Si O O Si O Si O O O O O Si O Si O Si O O O Si O O Si O O O O O Si Si Si O Si Si O Si O O O O Si O Si O O O O O Si Si O O O Si Si O O O Si O O Si O O O O O O O O Hf O O O Hf O O O O O O O O O O O Hf Hf O O O O Hf O Hf Hf Hf Hf Hf O O O O Hf O Hf O Hf Hf O O O O Hf O O Hf O Hf Hf Hf O O Hf Hf O Hf Hf O O O O Hf O O O O O O O O O O Cs Hg O O Hg O O Cs Cs O Hg Cs Hg", "tags": "10000010011110101010001000001111110011000001101000111111111011110110100012221221221222211111122111212121121212221121112221122111221221211122122111111111111111", "positions_angstrom": [[4.784, 6.008, 11.809], [4.351, 6.326, 8.91], [2.448, 8.462, 8.061], [2.838, 4.144, 6.221], [7.627, 9.33, 5.363], [5.653, 1.527, 7.811], [5.09, 0.84, 9.151], [7.677, 0.293, 6.058], [6.146, 0.677, 6.491], [1.009, 4.614, 13.056], [9.601, 4.848, 14.818], [3.991, 6.368, 10.449], [6.831, 10.244, 15.532], [7.079, 5.138, 6.164], [7.247, 9.302, 10.887], [1.261, 4.443, 6.471], [1.152, 2.469, 9.922], [0.442, 7.311, 6.412], [4.632, 9.309, 10.77], [1.574, 8.473, 6.678], [0.241, 3.421, 5.67], [9.214, 2.897, 5.986], [5.814, 4.778, 11.742], [8.537, 1.519, 5.327], [8.112, 7.9, 5.994], [5.745, 7.101, 8.752], [7.882, 7.853, 7.614], [10.353, 6.924, 7.863], [9.733, 4.332, 9.979], [9.532, 10.246, 11.911], [10.461, 7.766, 9.298], [8.706, 10.011, 10.566], [9.203, 5.644, 10.769], [1.776, 4.896, 10.572], [7.291, 6.694, 8.604], [4.309, 4.074, 6.9], [7.982, 0.941, 13.383], [5.899, 8.94, 11.735], [3.362, 9.729, 8.409], [4.557, 2.524, 7.212], [8.149, 4.062, 5.602], [8.451, 0.153, 7.476], [8.473, 1.536, 8.344], [9.441, 8.978, 9.548], [3.966, 10.388, 9.767], [7.405, 5.312, 7.755], [1.453, 8.387, 9.343], [3.285, 7.091, 7.976], [7.002, 2.208, 8.414], [9.685, 7.836, 5.559], [6.634, 0.4, 14.056], [9.918, 4.318, 13.359], [7.925, 6.36, 10.046], [3.458, 5.513, 12.689], [9.575, 2.759, 13.11], [9.759, 1.073, 13.017], [1.886, 1.817, 11.233], [8.741, 0.984, 9.842], [0.863, 1.26, 12.294], [4.376, 4.826, 8.334], [2.274, 4.528, 12.084], [5.571, 7.387, 12.212], [2.83, 2.99, 11.938], [0.784, 4.013, 9.617], [0.984, 4.418, 8.091], [2.869, 0.65, 10.666], [5.575, 1.661, 14.186], [9.368, 2.627, 7.584], [5.887, 9.789, 13.093], [7.318, 6.586, 5.429], [1.026, 5.926, 5.833], [5.529, 4.662, 5.974], [1.742, 10.345, 20.501], [4.149, 6.613, 22.797], [6.636, 1.366, 24.556], [4.149, 10.112, 22.799], [6.776, 6.393, 20.426], [6.678, 6.613, 22.599], [1.431, 6.609, 22.62], [0.803, 7.241, 15.455], [6.635, 4.864, 24.554], [3.836, 1.359, 24.617], [2.716, 4.65, 21.096], [9.076, 8.361, 24.62], [1.39, 4.859, 24.576], [6.636, 8.369, 24.549], [9.405, 3.106, 22.805], [8.269, 7.395, 14.792], [9.493, 1.182, 19.289], [4.559, 8.23, 18.959], [0.635, 8.348, 20.893], [8.741, 5.345, 17.36], [8.994, 8.289, 17.302], [6.678, 10.12, 22.595], [2.687, 6.61, 24.2], [5.529, 3.274, 18.547], [1.769, 6.233, 20.438], [9.542, 6.528, 16.026], [10.523, 1.358, 23.1], [6.348, 3.132, 20.372], [7.928, 10.111, 24.184], [0.385, 6.656, 18.717], [1.432, 10.111, 22.619], [8.668, 6.918, 20.046], [1.723, 4.519, 18.838], [2.687, 3.108, 24.199], [9.024, 5.238, 12.302], [10.52, 4.858, 23.102], [7.752, 1.599, 20.179], [7.928, 6.61, 24.186], [2.687, 10.11, 24.2], [9.405, 10.109, 22.803], [3.345, 9.553, 19.813], [4.161, 8.472, 16.972], [6.68, 3.109, 22.597], [1.417, 3.195, 20.473], [5.375, 1.346, 20.955], [7.78, 4.538, 19.98], [7.928, 3.107, 24.186], [3.836, 8.36, 24.616], [5.267, 4.862, 23.08], [9.894, 8.307, 19.268], [9.538, 5.039, 19.16], [1.433, 3.104, 22.618], [4.151, 3.111, 22.801], [7.61, 9.758, 17.378], [6.589, 10.32, 20.481], [5.486, 4.888, 20.985], [5.266, 8.364, 23.078], [5.268, 1.362, 23.08], [5.756, 8.377, 20.848], [1.392, 8.361, 24.577], [9.074, 4.857, 24.618], [10.603, 4.921, 20.956], [10.521, 8.36, 23.102], [8.675, 0.831, 17.458], [10.665, 1.346, 21.012], [10.115, 3.046, 19.028], [1.392, 1.362, 24.577], [9.078, 1.357, 24.618], [2.482, 1.639, 19.915], [9.406, 6.61, 22.808], [3.834, 4.862, 24.615], [5.961, 9.952, 18.542], [0.433, 10.157, 18.943], [3.674, 1.01, 17.232], [2.421, 7.802, 16.378], [3.273, 6.826, 19.333], [6.072, 6.881, 18.666], [5.694, 3.141, 12.873], [8.35, 9.705, 19.556], [10.31, 0.325, 14.373], [7.695, 3.003, 16.148], [5.793, 6.271, 15.851], [10.345, 6.8, 10.592], [3.73, 4.181, 18.704], [1.744, 8.678, 12.648], [9.253, 9.136, 14.587]]}, "run_times": ["melt and quench of 2 cells with the learned potential PET-MAD, 64 runs (158 atoms): 2,548 to 8,130 s each on 4 vCPUs (AMD EPYC, Intel Xeon).", "r²SCAN relaxation, 119 runs (158 atoms): 164 to 1,508 s each on 16 vCPUs (AMD EPYC, Intel Xeon).", "HSE06 single point, 3 runs (158 atoms): 474 to 675 s each on 16 vCPUs (AMD EPYC)."]}